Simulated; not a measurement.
{"formula": "PbZnMnF6", "space_group": "P-31c", "property": "magnetocrystalline anisotropy and orbital moments", "method": {"name": "r²SCAN with spin–orbit coupling, in the projected form, by second variation", "program": "dft", "known_error": "On insulators with first-row d³ or high-spin d⁵ ions in our tests, it missed the measured anisotropy by up to 0.35 meV per magnetic atom. On eight of those in the DFT code, second variation missed by up to 0.13 meV, which was half of that crystal's measured value, and gave the wrong sign for one with a tiny anisotropy. r²SCAN has no unique form for spins that can tilt. On 60 random magnets with small cells, in the DFT code but with older PAW data and coarser k-meshes, the spin–orbit part in its multicollinear form, which we trust less, differed from the projected form's by a median of 21%, and had the other sign for 6. In the projected form, second variation came within 10% of self-consistent runs for 56 of the 58 of those that had both."}, "notes": ["These values belong to the calculated collinear order, which may well not be the real one, and another order would have others.", "With so heavy an element, second variation can be a third off a self-consistent result.", "The anisotropy is for 0 K, and includes the dipolar energy. We haven't tested the orbital moments against measurements.", "The remaining notes are on the crystal's structure and ground state.", "In our tests on five chlorides and bromides, the gap in r²SCAN with a U was up to 1.5 eV too narrow. We have tested no fluoride, whose gap may be several eV too narrow.", "With spin–orbit coupling a gap in r²SCAN+U is usually too narrow, so it needn't be nearer the real one than the gap without.", "r²SCAN+U can choose the wrong magnetic order, or give one to a crystal that really has none."], "caution": "Some of these results are doubtful; see the notes after them.", "values": {"anisotropy_constant_MJ_per_m3": -0.031, "anisotropy_energy_meV_per_magnetic_atom": -0.026, "easy_plane_at_right_angles_to": "c", "direction_is_clear_of_the_known_error": false, "spin_magnetisation_T": 0.43, "orbital_moments_μB": {"spins along c": {"Mn": 0.002}, "spins along [1 −1 0]": {"Mn": 0.002}}}, "structure": {"cell": {"a": 5.47, "c": 10.389}, "sites": [["Pb", "2b", 0, 0, 0], ["Zn", "2c", "1/3", "2/3", 0.25], ["Mn", "2d", "2/3", "1/3", 0.25], ["F", "12i", 0.0116, 0.3695, 0.1422]], "relaxed_in": "r²SCAN+U (U = 1.7 eV on Mn)", "starting_structure": "a calculated one from the Alexandria database"}, "ground_state": {"method": "r²SCAN+U", "program": "dft", "energy_above_hull_meV_per_atom": 22, "magnetic_order": "ferromagnetic", "kind_of_order_is_decided_in_this_method": false}, "notes_on_the_results": {"notes": ["Spin–orbit coupling is added to the collinear state by second variation. In r²SCAN the spin moments within atomic spheres are Mn 4.25, F 0.03 μB. This calculation leaves out the U, so its moments and gap differ from the ground state's. Without spin–orbit coupling, and on a rough k-mesh, the gap is about 2.8 eV.", "The spins come out lying in the plane at right angles to c. Along c they cost 0.0261 meV per magnetic atom more, so K = −0.0311 MJ/m³, to within about 0.0001 from the k-points and their smearing. K is less than semilocal functionals usually miss by in an insulator, so which direction is easier isn't settled.", "In meV per magnetic atom, the energy along [1 −1 0] less that along c is made of −0.0161 from spin–orbit coupling in second variation and −0.0100 from the dipolar fields between the atoms (without a sample's shape). Half the change in each element's spin–orbit energy is Pb −0.0160, Zn −0.0002, Mn −0.0060, F +0.0029. That splits what two elements cause together equally between them, and would add up to the first part if second order were exact.", "Orbital moments are means over a site's atoms, projected on orthogonalised (Löwdin) atomic orbitals, in second variation, and positive where parallel to the atom's spin.", "The anisotropy field 2|K|/M would be 0.180 T, but no field, magnetic hardness or energy product is given as a value, since K's sign isn't settled.", "The dipolar part is summed over the spin density of the run without spin–orbit coupling. It leaves out each atom's field on itself, taking an atom to be all the points that lie nearest to it. With touching spheres as the atoms, it would be −0.0036 meV per magnetic atom, in place of −0.0100.", "In its projected form, r²SCAN sees the spin density only along the direction that is being tested, so a tilt of the spins away from that direction has no exchange field.", "The finest k-mesh has 384 points, with a smearing of 0.05 eV. The directions are compared by their free energies at that smearing. The PAW data and the cutoff, of 627 eV, are the defaults of the DFT code.", "The remaining notes are on the crystal's structure and ground state.", "The magnetic order is undecided, since the lowest states are too close to rank with confidence.", "The gap depends on the order: in r²SCAN+U and on the same k-points, another state, with opposed spins and no net moment, has a gap that is 0.18 eV wider."]}, "run_times": {"this_property": ["r²SCAN single point (18 atoms, 48 k-points, spin-polarised): 14 s on 4 vCPUs (Intel Xeon).", "NumPy and SciPy, dipolar sum over the spin density: 15 s on 4 vCPUs (Intel Xeon).", "r²SCAN single point with force-theorem magnetic anisotropy, continued from the converged state (18 atoms, 48 k-points, 384-point k-mesh for the non-self-consistent bands, spin-polarised): 1.7 min on 4 vCPUs (Intel Xeon).", "Together these used 8.7 vCPU-minutes."]}}